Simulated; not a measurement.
{"formula": "MoF5", "space_group": "Pbcm", "property": "altermagnetism and spin splitting", "method": {"name": "r²SCAN+U+rVV10 (U = 2.7 eV on Mo)", "program": "dft", "known_error": "Its classing of a given order agreed with a second analysis for all 137 antiferromagnets in our tests, so it is as sure as the calculated order and structure."}, "notes": ["The remaining notes are on the crystal's structure and ground state.", "r²SCAN+U+rVV10 can choose the wrong magnetic order, or give one to a crystal that really has none.", "A U can give moments to a compound with one d electron that really has none, as it does the metal SrVO₃, and VO₂, whose ions really pair."], "caution": "Some of these results are doubtful; see the notes after them.", "structure": {"cell": {"a": 7.585, "b": 7.787, "c": 5.902}, "sites": [["Mo", "4d", 0.2402, 0.0869, 0.25], ["F", "4c", 0.1498, 0.25, 0], ["F", "4d", 0.0106, 0.02, 0.25], ["F", "4d", 0.4243, 0.235, 0.25], ["F", "8e", 0.3168, 0.5568, 0.5233]], "relaxed_in": "r²SCAN+U+rVV10 (U = 2.7 eV on Mo)", "starting_structure": "a guess, made by putting other elements into another crystal's structure, and relaxing or resizing it with learned potentials"}, "values": {"is_altermagnet": false, "largest_spin_moment_within_a_sphere_μB": 0.49, "best_other_order_less_best_altermagnet_meV_per_magnetic_atom": -0.1}, "ground_state": {"method": "r²SCAN+U+rVV10", "program": "dft", "energy_above_hull_meV_per_atom": 9, "magnetic_order": "antiferromagnetic"}, "notes_on_the_results": {"notes": ["In the calculated order, spins are opposed in all of the Mo–Mo pairs at 3.89 Å and in all at 4.88 Å. The real crystal's pattern can be another.", "It isn't an altermagnet, since an inversion takes one spin's atoms to the other's, which makes the two spins' bands the same at every k-point. Of the orders that were searched, the best altermagnet lies within 0.5 meV per Mo of it, which is too close to rank. That compares the best order of each sort on the structure and k-points of the search's rougher runs, and so leaves out what each gains by relaxing.", "The remaining notes are on the crystal's structure and ground state.", "The crystal lies 9 meV per atom above another structure of this formula, one from the Materials Project in space group C2/m.", "The gap in r²SCAN+U+rVV10 may be too narrow, but a U on Mo or W can also open a gap in a crystal that is really a metal."]}}